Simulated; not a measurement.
{"material": "amorphous Ti₆₈Zr₃₂ oxide", "nominal_atomic_percent": {"O": 66.67, "Ti": 22.67, "Zr": 10.67}, "how_its_cells_were_made": "The learned potential PET-MAD-S 1.6 cooled 6 melts of about 102 atoms (starting temperature 3400 to 4100 K) at 74 to 90 K/ps, with its pressure corrected to DFT's, to 45% of their starting temperature, and then to 300 K in a few ps. VASP, in r²SCAN+rVV10 without spin, then relaxed each glass's atoms and volume at 0 K. Springs kept the hot anions from pairing. So fast a quench leaves more disorder than a real glass has, and the composition may really crystallise or unmix.", "cell": "Number 1 of 6. One cell's values scatter about the glass's.", "atoms_in_the_cell": {"O": 68, "Ti": 23, "Zr": 11}, "structure": {"method": "A learned potential's quench, last relaxed in r²SCAN+rVV10 by our DFT code.", "cubic_cell_side_angstrom": 10.589, "positions_angstrom": {"O": [[6.39, 9.93, 9.23], [0.98, 3.97, 6.46], [5.43, 1.28, 0.61], [4.41, 5.15, 2.74], [5.77, 5.83, 5.66], [7.91, 4.38, 10.56], [9.22, 2.37, 8.05], [0.59, 7.98, 0.8], [10.11, 5.24, 8.67], [5.06, 5.22, 7.94], [1.8, 9.53, 8.73], [8.82, 3.61, 5.41], [7.32, 4.33, 2.64], [7.88, 8.98, 7.38], [1.68, 2.63, 3.72], [4.32, 0.05, 7.75], [1.26, 1.79, 1.11], [2.14, 1.17, 6.4], [3.7, 3.76, 5.09], [4.59, 8.23, 0.66], [10.29, 3.09, 10.48], [8.73, 7.18, 10.59], [3.71, 10.44, 10.36], [1.78, 5.24, 4.01], [8.0, 0.88, 5.9], [3.27, 2.47, 10.34], [3.8, 7.84, 8.8], [5.35, 0.62, 5.31], [9.88, 7.88, 8.47], [8.32, 6.63, 6.22], [8.62, 10.07, 3.58], [9.92, 5.11, 3.14], [3.23, 0.5, 3.52], [5.69, 10.07, 2.68], [6.47, 1.58, 7.84], [4.03, 2.83, 7.57], [1.65, 6.74, 9.31], [5.82, 7.42, 2.98], [6.69, 1.92, 3.12], [6.41, 6.0, 0.87], [2.08, 4.28, 1.5], [9.55, 10.36, 9.33], [8.54, 7.46, 2.79], [6.76, 8.79, 4.88], [10.4, 5.51, 0.75], [9.41, 2.46, 3.04], [4.34, 5.67, 10.31], [2.81, 6.9, 1.44], [5.72, 3.38, 9.92], [4.21, 2.5, 2.52], [6.39, 3.21, 5.56], [0.31, 6.77, 6.2], [4.94, 8.51, 6.51], [0.95, 7.76, 3.53], [8.15, 1.79, 0.66], [6.91, 6.76, 8.78], [2.16, 4.37, 8.78], [10.17, 9.74, 6.35], [10.55, 1.71, 5.3], [7.52, 4.29, 7.92], [1.31, 1.9, 8.71], [2.22, 8.86, 6.04], [10.07, 10.53, 1.46], [3.62, 7.36, 4.41], [2.12, 9.78, 1.59], [7.53, 9.18, 0.98], [0.64, 10.35, 3.89], [2.69, 6.15, 6.85]], "Ti": [[10.46, 6.8, 10.02], [0.52, 9.31, 2.28], [1.97, 7.32, 5.1], [7.0, 5.92, 7.18], [9.55, 0.25, 4.96], [1.8, 1.01, 4.59], [7.79, 2.47, 6.89], [5.39, 7.48, 4.84], [7.72, 3.17, 3.96], [4.74, 6.59, 1.63], [6.15, 5.22, 9.75], [9.38, 8.01, 6.77], [1.01, 5.58, 7.42], [5.12, 0.92, 3.64], [3.21, 3.95, 3.24], [3.47, 5.97, 8.71], [9.13, 3.8, 9.22], [7.39, 8.85, 3.04], [1.68, 3.34, 10.55], [9.84, 1.73, 1.35], [4.94, 4.03, 6.27], [2.17, 2.77, 7.39], [3.4, 9.09, 7.46]], "Zr": [[8.18, 8.9, 9.52], [6.27, 10.17, 6.8], [0.4, 0.16, 8.1], [0.1, 3.77, 4.46], [6.62, 2.9, 1.13], [2.63, 8.47, 10.54], [1.12, 6.1, 2.25], [5.72, 9.84, 0.57], [4.8, 1.55, 9.14], [8.47, 5.84, 1.67], [3.1, 1.07, 1.34]]}}, "density": {"method": "The volume that VASP's r²SCAN+rVV10 gave after the learned potential's quench.", "known_error": "It was 4% from the measured density (root mean square) in 45 oxide glasses and dense films.", "g_per_cm3": 4.46}, "thermal_conductivity": {"method": "Calculated by the harmonic theory of Allen and Feldman, in r²SCAN+rVV10 without spin, by our plane-wave PAW DFT code. That relaxed the cell's atoms again at its volume, to 0.003 eV/Å, and found its force constants by perturbation theory, at 500 eV and Γ. They were interpolated to 4×4×4 wavevectors, with the long-ranged forces of the Born charges. A mode's diffusivity sums its couplings to the others by the heat flux, and we gave that sum's delta function a Gaussian's standard deviation of 1.2 meV, which is four spacings of the lower half of the modes. The modes have Bose–Einstein statistics, and the structure is frozen at every temperature. Anharmonicity, the long free paths of sound waves, any electrons' heat and a film's interfaces are left out.", "known_error": "It usually reads low, and it failed its check on films. For about 55 bulk oxide glasses at room temperature, it gave a median 0.8 of the measured value, and 0.65 to 1.1 for eight in ten. About a quarter of those were measured as diffusivities, which we multiplied by our own heat capacities. For 19 oxide and nitride films the median was 0.8 too, but that range was 0.5 to 1.6, and it predicted the changes between one laboratory's films no better than assuming none. In–Zn and In–Ga–Zn oxides read 0.45 to 0.75, and no oxide of Hf or Zr could be checked. Other temperatures are nearly unchecked, and the cold values can be much lower still, as Si₃N₄'s was at 100 K.", "at_300_k_w_per_m_k": 1.12, "along_x_y_and_z_at_300_k_w_per_m_k": [1.17, 1.09, 1.11], "by_temperature_w_per_m_k": {"100 K": 0.51, "150 K": 0.745, "200 K": 0.914, "250 K": 1.03, "300 K": 1.12, "400 K": 1.23, "500 K": 1.29, "600 K": 1.33}}, "dielectric_response": {"method": "Perturbation theory in r²SCAN+rVV10 by our DFT code, on a shifted 2×2×2 mesh, with the ions' part from the harmonic modes at Γ. One soft mode can dominate that part in a cell.", "known_error": "These weren't themselves checked against measurements. In 356 oxide cells both constants were a median 2% above those of a method in VASP, whose static constant erred by about 25% against measured oxides. That one was 1.6 to 1.8 times too high for five of nine films with much La or Zr, and only 0.4 to 0.6 of the four highest measured constants, those of Nb₂O₅, SrTa₂O₆, LaLuO₃ and a bismuth borate.", "electronic_dielectric_constant": 5.31, "static_dielectric_constant": 27.9, "mean_born_charges_e": {"O": -2.65, "Ti": 5.23, "Zr": 5.42}}, "run_times": ["r²SCAN+rVV10 relaxation, perturbation theory with a field and Allen–Feldman sums in our DFT code (102 atoms): 557 s on 16 vCPUs (AMD EPYC)."]}